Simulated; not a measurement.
{"material": "amorphous SiO₂/largely crystalline HfO₂ with an oxide layer of 75% Y and 25% La", "family": "dipole layers between amorphous silica and largely crystalline hafnia", "design": {"dopant": "Y", "codopant": "La", "share": 25}, "added_cations_1e14_per_cm2": {"La": 1.81, "Y": 5.44}, "method": "Learned potentials made this structure. NEP89 quenched the two films, and PET-MAD relaxed them, and then, with every mass set to 25 u, melted the middle of the stack at 5000 K, held it at 3200 K for 4.5 ps, cooled it to 1400 K in 9 ps and then to 100 K, and relaxed it. r²SCAN at 500 eV (PAW, Γ point, dipole correction) then relaxed it for up to 12 steps, towards 0.12 eV/Å. Atoms tagged 0 stayed where the potentials put them, and those tagged 2 moved as one body. The undoped stacks' and crystalline oxides' values were calculated beforehand in the DFT code, with the same PAW files. A threshold shift is the vacuum step of a blank, which is the same stack with a layer of HfO₂, less this stack's.", "check_against_measurements": "This method missed its check: for six elements, differences between mean shifts were 0.32 V off, where 0.25 was allowed and predicting no change gives 0.44. That supports a large change's direction, and not its size. The other quantities are unchecked. Measured with Y alone, in other stacks: −0.14 V for 0.1 nm of its oxide, and −0.22 V for 0.7 nm (Zheng et al., IEEE Transactions on Electron Devices, 2022).", "limits": "There is no silicon channel, gate metal or fixed charge, and the layer was put at the interface by hand. The potentials have no explicit long-range electrostatics. PET-MAD's energies favour large dipoles more than r²SCAN's do, so it probably exaggerates differences between layers. The slab's free faces can set its gap. The melt's height is fixed by an assumed volume for each oxide, which the added thickness mostly repeats.", "note": "This is one small glass. Its step scatters from glass to glass by 0.6 to 1.2 V, depending on the layer, so only the mean of many is a prediction. A state's shares are as the DFT code divides it among the atoms, and another division would give other shares.", "zero_of_the_shifts": "The blank only adds HfO₂ to HfO₂, which should shift nothing, yet its vacuum step lies 0.26 ± 0.05 V from that of the stack with no layer, for an unknown cause. So the zero of these shifts is unsure by about that much, and those from the blank were mostly more negative than the measured ones.", "threshold_shift_of_all_cells_V": {"mean": -0.357, "standard_error": 0.072, "cells": 128, "mean_from_the_stack_with_no_layer": -0.092}, "r2SCAN": {"vacuum_step_hafnia_less_silica_eV": -2.365, "slab_gap_eV": 3.891, "highest_filled_state_shares": {"O": 0.95, "Si": 0.03, "Hf": 0.0, "Y": 0.01, "La": 0.0}, "lowest_empty_state_shares": {"O": 0.4, "Si": 0.0, "Hf": 0.59, "Y": 0.01, "La": 0.0}, "threshold_shift_V": 1.027, "largest_force_left_eV_per_angstrom": 0.069, "dopants": {"La": {"effective_coordination_number": 5.54, "oxygen_bond_angstrom": 2.436, "share_of_its_oxygens_on_Si": 0.91, "share_of_its_oxygens_on_Hf": 0.45}, "Y": {"effective_coordination_number": 4.75, "oxygen_bond_angstrom": 2.217, "share_of_its_oxygens_on_Si": 0.54, "share_of_its_oxygens_on_Hf": 0.58}}, "Si_O_Si_bridges": 36, "oxygens_on_one_Si": 24, "O_O_bonds": 0}, "structure_from_the_learned_potentials": {"cell_angstrom": [10.5, 10.5, 30.0], "elements": "O Si O O O O Si O O O Si O O O Si O O Si O Si O Si O O O Si O Si Si O Si Si O O O O Si O O O O O Si O O O O O Si Si Si Si O O O O O O O O Si O O Si Si Si O O Si O Si O Hf O O O Hf Hf Hf O O O Hf Hf O O O Hf Hf O O Hf O O O O Hf O O Hf Hf Hf O O O O O O Hf O Hf O O O O O Hf O Hf Hf O Hf O Hf O O O O O O Hf O Hf O O O O O Hf Hf O O O O Y Y O O O Y O O La O Y O La O O Y Y O O O", "tags": "10101111011001011011101010001011110111000010000100101010010000010110110022222221112212211212111112211222112221112121212121212121221122121211121111111111111111111111", "positions_angstrom": [[0.306, 4.352, 14.93], [9.276, 6.598, 9.148], [1.663, 2.497, 11.372], [2.996, 5.014, 5.43], [6.373, 1.371, 11.54], [1.495, 0.69, 15.815], [3.231, 7.905, 13.416], [9.582, 1.964, 15.543], [1.563, 6.036, 7.161], [8.794, 6.294, 10.657], [10.188, 10.478, 11.977], [9.256, 2.443, 7.715], [2.486, 1.594, 9.155], [0.183, 1.142, 18.156], [8.118, 1.306, 7.604], [0.097, 0.714, 13.462], [3.595, 7.47, 11.901], [5.619, 5.34, 8.702], [3.416, 0.707, 11.597], [2.188, 1.099, 10.634], [10.281, 4.168, 11.355], [3.418, 9.474, 7.684], [5.356, 0.906, 14.073], [8.483, 7.932, 8.629], [7.548, 2.409, 13.656], [4.455, 5.193, 6.133], [5.246, 6.572, 5.771], [1.819, 4.564, 6.498], [6.281, 3.635, 19.158], [4.248, 5.209, 7.791], [5.208, 9.766, 14.454], [1.146, 3.828, 10.52], [0.922, 0.106, 10.927], [3.803, 9.46, 13.561], [0.328, 7.123, 9.094], [8.473, 5.085, 12.934], [0.015, 0.669, 15.131], [2.313, 4.882, 10.603], [0.644, 3.569, 9.002], [4.739, 2.2, 7.848], [10.146, 8.079, 6.72], [4.772, 8.794, 7.109], [9.572, 5.516, 11.838], [6.522, 4.073, 8.182], [7.016, 1.912, 6.57], [3.622, 9.763, 9.287], [6.17, 6.789, 8.229], [10.049, 8.94, 12.417], [5.922, 2.996, 7.091], [5.887, 7.631, 6.856], [7.356, 0.536, 10.505], [8.675, 8.676, 7.204], [4.822, 9.342, 15.966], [8.685, 10.321, 7.252], [8.857, 0.534, 11.241], [0.257, 4.085, 6.395], [2.465, 3.141, 7.019], [0.162, 6.45, 12.557], [2.119, 8.528, 7.538], [7.323, 1.287, 9.019], [10.026, 3.853, 7.848], [3.101, 0.407, 6.952], [5.366, 3.873, 5.831], [6.143, 2.019, 13.01], [0.922, 7.451, 7.6], [1.925, 4.479, 15.102], [2.643, 4.367, 13.652], [9.201, 5.213, 8.249], [0.068, 7.793, 13.452], [5.369, 5.324, 10.282], [3.167, 1.871, 7.699], [7.318, 8.254, 6.366], [9.777, 2.55, 23.04], [8.422, 9.554, 24.5], [3.172, 6.049, 24.51], [8.422, 6.049, 24.502], [9.79, 6.048, 23.033], [7.121, 4.297, 24.139], [9.79, 9.551, 23.032], [9.465, 6.184, 20.824], [8.47, 0.914, 19.49], [4.747, 4.015, 18.934], [1.875, 7.799, 24.14], [7.127, 7.8, 24.132], [2.05, 9.373, 19.706], [8.364, 0.814, 22.55], [5.972, 2.552, 24.568], [1.876, 2.185, 17.559], [8.795, 8.324, 16.681], [3.114, 4.292, 22.559], [6.894, 2.847, 20.478], [1.868, 0.802, 24.147], [7.69, 7.642, 18.614], [4.316, 9.491, 20.984], [7.751, 4.655, 15.43], [9.69, 6.599, 17.072], [6.983, 0.823, 20.746], [0.72, 2.55, 24.57], [5.643, 4.297, 22.755], [10.438, 0.931, 20.236], [3.306, 4.348, 20.278], [4.538, 6.05, 23.038], [0.394, 4.297, 22.757], [5.982, 6.055, 24.56], [1.648, 8.015, 13.885], [2.453, 3.067, 15.831], [3.126, 7.802, 22.556], [5.642, 0.804, 22.756], [4.526, 2.551, 23.047], [9.632, 4.393, 18.617], [3.468, 0.687, 20.201], [4.346, 6.014, 20.933], [5.983, 9.548, 24.562], [7.149, 9.252, 20.463], [5.653, 7.801, 22.744], [2.344, 5.621, 16.175], [7.121, 0.802, 24.139], [9.74, 2.635, 20.977], [4.537, 9.551, 23.04], [1.273, 9.633, 17.863], [3.164, 2.553, 24.528], [3.327, 7.729, 20.334], [8.365, 4.291, 22.551], [8.762, 4.333, 20.382], [0.731, 6.053, 24.564], [9.84, 9.945, 15.956], [3.171, 9.553, 24.512], [2.992, 0.697, 18.121], [0.394, 0.804, 22.756], [3.113, 0.813, 22.561], [6.189, 9.124, 18.627], [5.572, 0.511, 19.341], [1.869, 4.297, 24.146], [8.414, 2.552, 24.519], [2.107, 6.208, 19.785], [0.404, 7.8, 22.747], [1.74, 1.665, 20.251], [8.377, 7.802, 22.546], [8.949, 3.663, 14.367], [8.838, 8.073, 20.223], [9.898, 9.616, 20.986], [0.73, 9.547, 24.563], [4.57, 7.906, 18.642], [10.002, 8.843, 18.5], [0.955, 5.754, 17.965], [7.921, 5.428, 17.424], [9.392, 7.676, 14.582], [6.671, 9.603, 10.42], [7.407, 9.906, 17.232], [3.875, 7.381, 16.495], [7.08, 5.055, 19.474], [1.963, 7.99, 17.195], [7.107, 6.812, 14.03], [7.092, 7.235, 16.179], [4.65, 9.407, 11.046], [6.38, 8.962, 13.713], [3.02, 1.953, 13.642], [4.171, 2.494, 20.936], [4.975, 3.152, 12.903], [8.375, 1.343, 17.373], [3.933, 5.156, 11.851], [4.163, 6.94, 14.346], [7.024, 3.057, 17.83], [2.07, 3.83, 18.655]]}, "structure_after_r2SCAN": {"cell_angstrom": [10.5, 10.5, 30.0], "elements": "O Si O O O O Si O O O Si O O O Si O O Si O Si O Si O O O Si O Si Si O Si Si O O O O Si O O O O O Si O O O O O Si Si Si Si O O O O O O O O Si O O Si Si Si O O Si O Si O Hf O O O Hf Hf Hf O O O Hf Hf O O O Hf Hf O O Hf O O O O Hf O O Hf Hf Hf O O O O O O Hf O Hf O O O O O Hf O Hf Hf O Hf O Hf O O O O O O Hf O Hf O O O O O Hf Hf O O O O Y Y O O O Y O O La O Y O La O O Y Y O O O", "tags": "10101111011001011011101010001011110111000010000100101010010000010110110022222221112212211212111112211222112221112121212121212121221122121211121111111111111111111111", "positions_angstrom": [[0.08, 4.503, 14.692], [9.276, 6.598, 9.148], [1.688, 2.605, 11.349], [2.996, 5.014, 5.43], [6.136, 1.236, 11.466], [1.396, 0.886, 15.632], [3.082, 8.056, 13.39], [9.426, 2.014, 15.287], [1.563, 6.036, 7.161], [8.713, 6.323, 10.613], [10.108, 10.576, 11.828], [9.256, 2.443, 7.715], [2.486, 1.594, 9.155], [-0.098, 1.392, 17.85], [8.118, 1.306, 7.604], [0.083, 0.807, 13.274], [3.53, 7.682, 11.884], [5.619, 5.34, 8.702], [3.227, 0.67, 11.664], [2.113, 1.165, 10.619], [10.212, 4.18, 11.341], [3.418, 9.474, 7.684], [5.202, 1.032, 14.057], [8.483, 7.932, 8.629], [7.39, 2.451, 13.434], [4.455, 5.193, 6.133], [5.246, 6.572, 5.771], [1.819, 4.564, 6.498], [5.994, 4.0, 18.889], [4.248, 5.209, 7.791], [5.058, 9.905, 14.449], [1.099, 3.903, 10.508], [0.757, 0.282, 10.718], [3.549, 9.591, 13.81], [0.328, 7.123, 9.094], [8.317, 5.159, 12.786], [-0.064, 0.781, 14.918], [2.176, 5.052, 10.551], [0.644, 3.569, 9.002], [4.739, 2.2, 7.848], [10.146, 8.079, 6.72], [4.772, 8.794, 7.109], [9.495, 5.543, 11.771], [6.522, 4.073, 8.182], [7.016, 1.912, 6.57], [3.622, 9.763, 9.287], [6.17, 6.789, 8.229], [10.028, 9.018, 12.181], [5.922, 2.996, 7.091], [5.887, 7.631, 6.856], [7.279, 0.514, 10.469], [8.675, 8.676, 7.204], [4.894, 9.493, 16.027], [8.685, 10.321, 7.252], [8.719, 0.645, 11.258], [0.257, 4.085, 6.395], [2.465, 3.141, 7.019], [0.071, 6.501, 12.463], [2.119, 8.528, 7.538], [7.323, 1.287, 9.019], [10.026, 3.853, 7.848], [3.101, 0.407, 6.952], [5.366, 3.873, 5.831], [5.955, 2.049, 12.877], [0.922, 7.451, 7.6], [1.684, 4.674, 14.912], [2.496, 4.525, 13.525], [9.201, 5.213, 8.249], [-0.065, 7.891, 13.27], [5.332, 5.354, 10.282], [3.167, 1.871, 7.699], [7.318, 8.254, 6.366], [9.527, 2.929, 22.696], [8.172, 9.933, 24.157], [2.921, 6.429, 24.167], [8.171, 6.428, 24.158], [9.54, 6.428, 22.69], [6.87, 4.676, 23.796], [9.539, 9.93, 22.688], [9.219, 6.531, 20.449], [8.228, 1.308, 19.203], [4.488, 4.469, 18.615], [1.625, 8.178, 23.797], [6.876, 8.179, 23.788], [1.832, 9.768, 19.39], [8.113, 1.193, 22.206], [5.722, 2.931, 24.225], [1.597, 2.501, 17.459], [8.603, 8.549, 16.354], [2.863, 4.671, 22.216], [6.607, 3.177, 20.181], [1.617, 1.181, 23.804], [7.426, 7.997, 18.194], [4.119, 9.889, 20.656], [7.56, 4.665, 15.239], [9.45, 6.826, 16.768], [6.682, 1.109, 20.388], [0.469, 2.929, 24.226], [5.392, 4.676, 22.412], [10.177, 1.265, 19.918], [3.058, 4.757, 19.983], [4.287, 6.429, 22.694], [0.144, 4.676, 22.414], [5.732, 6.434, 24.216], [1.485, 8.102, 13.781], [2.176, 3.306, 15.705], [2.876, 8.181, 22.212], [5.391, 1.183, 22.412], [4.275, 2.93, 22.703], [9.367, 4.609, 18.291], [3.243, 1.03, 19.827], [4.12, 6.406, 20.621], [5.733, 9.928, 24.218], [6.917, 9.621, 20.017], [5.402, 8.181, 22.4], [2.049, 5.86, 15.96], [6.87, 1.182, 23.795], [9.538, 3.003, 20.651], [4.287, 9.931, 22.696], [1.052, 9.915, 17.468], [2.913, 2.932, 24.185], [3.102, 8.128, 20.012], [8.114, 4.67, 22.208], [8.505, 4.667, 20.064], [0.48, 6.432, 24.221], [9.945, 9.951, 15.69], [2.921, 9.932, 24.168], [2.826, 1.045, 17.796], [0.143, 1.183, 22.413], [2.862, 1.193, 22.217], [5.931, 9.5, 18.061], [5.342, 0.847, 18.902], [1.618, 4.676, 23.803], [8.164, 2.931, 24.176], [1.876, 6.6, 19.521], [0.154, 8.18, 22.403], [1.491, 2.033, 19.774], [8.127, 8.181, 22.203], [8.762, 3.726, 14.156], [8.579, 8.428, 19.82], [9.635, 9.957, 20.642], [0.479, 9.926, 24.219], [4.382, 8.201, 18.393], [9.814, 9.048, 18.188], [0.68, 6.084, 17.754], [7.672, 5.677, 17.108], [9.164, 7.847, 14.292], [6.692, 9.544, 10.365], [7.362, 10.273, 16.824], [3.672, 7.416, 16.398], [6.838, 5.403, 19.174], [1.827, 8.242, 16.991], [6.909, 6.962, 13.697], [6.904, 7.404, 15.817], [4.662, 9.542, 11.043], [6.087, 9.115, 13.504], [2.867, 2.073, 13.63], [3.916, 2.856, 20.579], [4.813, 3.195, 12.745], [8.107, 1.776, 17.11], [3.801, 5.292, 11.774], [4.03, 7.056, 14.279], [6.694, 3.405, 17.554], [1.804, 4.231, 18.429]]}, "run_times": ["melt and quench of 2 cells with the learned potential PET-MAD, 64 runs (164 atoms): 2,254 to 5,238 s each on 4 vCPUs (AMD EPYC, Intel Xeon).", "r²SCAN relaxation, 128 runs (164 atoms): 128 to 759 s each on 16 vCPUs (AMD EPYC, Intel Xeon).", "HSE06 single point, 4 runs (164 atoms): 476 to 512 s each on 16 vCPUs (AMD EPYC)."]}